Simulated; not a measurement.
{"formula": "SrScSi4N7", "space_group": "P6_3mc", "property": "surface energy and band edges", "of": {"face": "(1 0 -1 0)", "termination": "N, with SrSi (out of SrScSi) at 0.13 Å, 2 N at 0.99 Å, Sc (out of SrScSi) at 1.80 Å, 2 Si at 2.61 Å, 2 N at 2.70 Å and Si2N3 at 3.49 Å beneath it as cut"}, "method": {"name": "r²SCAN on a slab, with HSE06 for the band edges that are marked so", "program": "dft", "known_error": "In our tests on ten faces, ionisation energies were on average 0.4 eV off in HSE06 and 0.8 in r²SCAN, and up to 1.1 and 1.7 too low (MgO), and seven faces' affinities 0.3 and 0.4 eV off on average, and up to 0.9 and 1.2; the surface energy is untested."}, "notes": ["The band edges are the crystal's own, and leave out the face's states in the gap.", "The cut isn't flat, but goes round some atoms.", "The cut breaks 21.2 Sr–N (2.91 to 2.98 Å), 7.1 Sc–N (2.20 Å) and 7.1 Si–N (1.70 to 1.90 Å) bonds per nm², for the two new faces together.", "The slab is bare and stoichiometric. A learned potential (PET-OMat) chose its cut and starting positions, from which r²SCAN relaxed it, with its middle held. A reconstruction may have been missed.", "The remaining notes are on the crystal's structure and ground state.", "The gap in r²SCAN is typically 20 to 30% too narrow, by our tests."], "structure": {"cell": {"a": 5.898, "c": 9.603}, "sites": [["Sr", "2b", "1/3", "2/3", 0], ["Sc", "2b", "1/3", "2/3", 0.3727], ["Si", "2a", 0, 0, 0.4463], ["Si", "6c", 0.1737, 0.8263, 0.6826], ["N", "2a", 0, 0, 0.2546], ["N", "6c", 0.1572, 0.8428, 0.5051], ["N", "6c", 0.4921, 0.5079, 0.7393]], "relaxed_in": "r²SCAN", "starting_structure": "a calculated one from the Materials Cloud three-dimensional crystals database, as copied in the data set Massive Atomic Diversity", "slab": {"atoms": 104, "thickness_A": 20.4, "surface_cell": {"a": 5.9, "b": 9.6, "gamma": 90.0}}}, "values": {"surface_energy_J_per_m2": 2.43, "ionisation_energy_eV": 4.38, "electron_affinity_eV": 0.83, "ionisation_energy_hse06_eV": 4.87, "electron_affinity_hse06_eV": 0.53, "gap_at_face_eV": 2.86, "empty_surface_states_below_conduction_bottom_eV": 0.7, "tensile_surface_stress_averaged_over_directions_N_per_m": -0.4, "outer_atoms_move_out_from_slab_middle_A": {"N": -0.05}}, "ground_state": {"method": "r²SCAN", "program": "dft", "energy_above_hull_meV_per_atom": 0, "magnetic_order": "none"}, "run_times": {"this_property": ["The learned potential PET-OMat, first guess at the structure, which DFT may not use (26 atoms): 9 s on 4 vCPUs (AMD EPYC).", "The learned potential PET-OMat, screening and relaxations of candidate slabs, 4 runs: from 2.3 min (at most 128 atoms, 1 face) to 9.2 min (at most 200 atoms, 5 faces) on 16 vCPUs, summing to 18 min.", "r²SCAN single point, 14 runs: from 20 s (26 atoms, 700 k-points) to 7.1 min (130 atoms, 50 k-points, cell with vacuum) on 16 vCPUs (AMD EPYC), summing to 24 min.", "r²SCAN single point, 5 runs: from 15 s (26 atoms, 48 k-points) to 54 s (26 atoms, 120 k-points) on 4 vCPUs (AMD EPYC), summing to 2.5 min.", "r²SCAN relaxation in a fixed cell, 8 runs (cell with vacuum): from 26 s (52 atoms, 9 k-points, 6 steps) to 5.5 min (130 atoms, 28 k-points, 6 steps) on 16 vCPUs (AMD EPYC), summing to 13 min.", "r²SCAN single point with band energies, 3 runs (cell with vacuum): from 77 s (78 atoms, 100 k-points, bands at 12 k-points) to 8.8 min (130 atoms, 50 k-points, bands at 18 k-points) on 16 vCPUs (AMD EPYC), summing to 12 min.", "r²SCAN single point with band energies, 2 runs (26 atoms, bands at 1 k-point): 13 s (32 k-points) and 16 s (48 k-points) on 4 vCPUs (AMD EPYC).", "HSE06 single point (26 atoms, 32 k-points): 20 s on 16 vCPUs (AMD EPYC).", "HSE06 single point, 3 runs (cell with vacuum): from 10 min (52 atoms, 16 k-points) to 47 min (78 atoms, 8 k-points) on 16 vCPUs (AMD EPYC), summing to 80 min.", "Together these used 40 vCPU-hours.", "These runs were for 3 cuts of its faces together."]}}